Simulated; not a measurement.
{"formula": "KPdZrF7", "space_group": "Pnna", "property": "refractive index and optical absorption", "method": {"name": "r²SCAN by independent particles, moved to HSE06's gap, without excitons, local fields, phonons or spin–orbit coupling", "program": "dft", "known_error": "We have no test on magnets, and in our tests on 54 other crystals with direct gaps over 1.2 eV, it missed the refractive index measured below the gap by 3% on average."}, "notes": ["In a magnet one shift for all transitions is crude, and those within an ion's own shell, which colour many such crystals, are missing.", "The onsets share the error of HSE06's gap. In our one test on a magnet of a 4d or 5d metal HSE06's gap was about 2 eV wider than the measured one, and in 44 magnetic insulators of 3d metals it missed by 0.7 eV on average.", "The remaining notes are on the crystal's structure and ground state.", "r²SCAN can choose the wrong magnetic order, or give one to a crystal that really has none."], "caution": "The crystal's structure or ground state is in some doubt; see the notes after the results.", "structure": {"cell": {"a": 11.458, "b": 7.946, "c": 6.34}, "sites": [["K", "4c", 0.25, 0, 0.228], ["Pd", "4d", 0.5983, 0.25, 0.25], ["Zr", "4d", 0.9069, 0.25, 0.25], ["F", "4d", 0.0814, 0.25, 0.25], ["F", "8e", 0.0467, 0.6729, 0.0534], ["F", "8e", 0.1064, 0.511, 0.6374], ["F", "8e", 0.2459, 0.7024, 0.9344]], "relaxed_in": "r²SCAN", "starting_structure": "a calculated one from the Materials Project"}, "values": {"refractive_index_at_long_wavelengths": 1.57, "electronic_permittivity": 2.46, "refractive_index_at_589_nm": 1.59, "refractive_index_at_589_nm_by_polarisation": {"along a": 1.63, "along b": 1.56, "along c": 1.56}, "birefringence_at_long_wavelengths": 0.061, "birefringence_at_589_nm": 0.07, "abbe_number": 42, "onset_of_direct_absorption_at_1_per_μm_eV": 4.08, "onset_above_band_gap_eV": 0.02, "onset_of_direct_absorption_at_10_per_μm_eV": 4.3, "direct_absorption_at_589_nm_per_μm": 0, "efficiency_of_an_ideal_solar_cell_0.5_μm_thick_by_direct_absorption_percent": 0.0}, "ground_state": {"method": "r²SCAN", "program": "dft", "energy_above_hull_meV_per_atom": 20, "magnetic_order": "antiferromagnetic"}, "notes_on_the_results": {"notes": ["Every transition is moved up by 1.80 eV, which makes the least direct gap 4.06 eV, as in HSE06. That is also its band gap, to within 0.02 eV.", "The transition across r²SCAN's least direct gap is weak: its Kane energy 2|p|²/m is 0.02 eV, as a mean over polarisations (0.00 along a, 0.00 along b and 0.06 along c). Several states lie at each end, and the Kane energy is summed over those at one end. The first transition at that point whose mean Kane energy is 1 eV or more lies 2.76 eV higher.", "Some polarisation reaches 1 per μm at 4.06 eV, and at 4.44 eV all of them do, a spread of 0.38 eV. By axis, it is first reached at 4.08 eV along a, 4.38 eV along b and 4.06 eV along c.", "Up to 11 eV, the mean ε₂, smoothed by 0.1 eV, has 8 peaks, of which the lowest in energy and the most prominent are 0.67 at 4.4 eV, 1.4 at 7.5 eV, 1.2 at 8.2 eV and 1.9 at 10.4 eV.", "The remaining notes are on the crystal's structure and ground state.", "Without a U, the gap in r²SCAN of a compound with moments on an open d shell can be several times too narrow."]}, "run_times": {"this_property": ["HSE06 single point with band energies (80 atoms, 4 k-points, bands at 1 k-point, spin-polarised): 74 s on 32 vCPUs (AMD EPYC).", "r²SCAN single point with independent-particle optics (80 atoms, 36 k-points, 18-point k-mesh for the optics, 675 bands, k·p interpolation between the k-points, spin-polarised): 4.0 min on 16 vCPUs (AMD EPYC).", "r²SCAN single point with independent-particle optics (80 atoms, 36 k-points, 1 k-point for the optics, 193 empty bands, spin-polarised): 3.3 min on 16 vCPUs (AMD EPYC).", "Together these used 2.6 vCPU-hours."]}}